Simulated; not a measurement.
{"material": "amorphous Ba₀.₉Hf₀.₁O₁.₁ on InAlAs₂", "family": "amorphous insulators on silicon, germanium and other cubic channels", "design": {"channel": "InAlAs2", "host": "Ba", "guest": "Hf", "share": 0.1, "nitrogen": 0}, "what": "one cell of amorphous Ba₀.₉Hf₀.₁O₁.₁", "formula": "Ba39Hf4O47", "method": "Quenched from the melt with the learned potential PET-MAD, which also gave the vibrations, and relaxed with its cell in r²SCAN (our DFT code). The gap with vibrations is from one snapshot, so its difference from the gap at rest is noisy. A gap is at Γ. It passes over one filled level for every 20 anions, and up to as many empty ones that are spread over fewer than ten atoms. The optical permittivity is from r²SCAN in VASP.", "check_against_measurements": {"summary": "This method failed its check, against internal photoemission from one group on 12 channels and photoemission from seven groups on silicon. Between channels, a change in the insulator's conduction edge over the channel's valence edge was 0.68 eV off (root mean square), where 0.5 was allowed and predicting no change gives 0.70. A change of insulator was 0.69 eV off for electrons, against 0.64, and 0.87 for holes, against 0.92. Without silica, both were about twice as far off as predicting no change. Against internal photoemission, the conduction edges of insulators other than silica lay 0.5 eV too low on silicon, on average, and 0.5 eV too high on germanium. Barriers for holes were 0.7 eV too high on average, and Al₂O₃'s and HfO₂'s on silicon 0.9 to 2.3 eV too high. Nine of the alloy channels weren't compared, SiGe among them. The channel's gap, which the barrier for electrons subtracts, is unchecked, as are the density, the permittivity and the bonds.", "properties": {}}, "caveats": ["By our own rule, a cell is partly crystallised if its cations' strongest Bragg peak is over half a perfect crystal's. Glassy ones have 0.15 to 0.4 of it, and some lie between.", "The hybrid's gaps of these glasses can miss those of real films by about 2 eV either way. Silica's is 9.9 eV against a measured 8.9 (Afanas'ev and Stesmans, 2000)."], "quench_ps": 13.8, "partly_crystallised": false, "gap_ev": {"r2scan": 2.088, "hse06": 2.881, "dielectric_dependent_pbe0": 3.962, "dielectric_dependent_pbe0_with_vibrations": 3.833}, "cations": {"Ba": {"anions_around": 4.949, "median_bond_angstrom": 2.668}, "Hf": {"anions_around": 4.5, "median_bond_angstrom": 2.003}}, "largest_force_left_ev_angstrom": 0.029, "structure_from_learned_potential": {"lattice_angstrom": [[13.317, 0.0, 0.0], [0.0, 13.317, 0.0], [0.0, 0.0, 13.317]], "sites_fractional": [["Ba", 0.7374, 0.0185, 0.0338], ["Ba", 0.7517, 0.6833, 0.5395], ["Ba", 0.7382, 0.8385, 0.2809], ["O", 0.5959, 0.1348, 0.9463], ["Ba", 0.5164, 0.0046, 0.8021], ["Ba", 0.3622, 0.7355, 0.6134], ["O", 0.6253, 0.0067, 0.654], ["O", 0.4076, 0.5229, 0.3224], ["Ba", 0.6634, 0.1019, 0.3205], ["Ba", 0.2647, 0.0147, 0.6381], ["Ba", 0.8596, 0.6448, 0.9621], ["Ba", 0.267, 0.6223, 0.3935], ["O", 0.6491, 0.4275, 0.218], ["O", 0.4873, 0.2029, 0.2511], ["Ba", 0.195, 0.3726, 0.9649], ["Ba", 0.0229, 0.8201, 0.3828], ["O", 0.7569, 0.492, 0.5318], ["Ba", 0.5267, 0.9416, 0.5108], ["O", 0.5542, 0.6023, 0.1154], ["O", 0.1885, 0.6063, 0.5786], ["O", 0.4412, 0.6014, 0.736], ["Hf", 0.6785, 0.5147, 0.0933], ["Ba", 0.7836, 0.4968, 0.3307], ["Hf", 0.212, 0.7939, 0.1429], ["O", 0.7808, 0.1655, 0.1558], ["Ba", 0.919, 0.1006, 0.2902], ["Ba", 0.265, 0.5366, 0.7455], ["O", 0.963, 0.0618, 0.0436], ["O", 0.2712, 0.3588, 0.7836], ["Ba", 0.6192, 0.7696, 0.0315], ["O", 0.9751, 0.4325, 0.35], ["Ba", 0.0158, 0.552, 0.488], ["Ba", 0.8438, 0.3172, 0.5434], ["O", 0.4064, 0.3818, 0.024], ["Ba", 0.0281, 0.5427, 0.1896], ["O", 0.8129, 0.1671, 0.4367], ["O", 0.4228, 0.7695, 0.4451], ["Ba", 0.3595, 0.5392, 0.1335], ["O", 0.7593, 0.2221, 0.6702], ["O", 0.0617, 0.2007, 0.2046], ["O", 0.1015, 0.7131, 0.0743], ["O", 0.1891, 0.4293, 0.1685], ["Ba", 0.5184, 0.6739, 0.3043], ["Ba", 0.7881, 0.0371, 0.5788], ["O", 0.271, 0.8823, 0.0443], ["O", 0.9057, 0.9151, 0.2652], ["O", 0.4754, 0.3693, 0.5531], ["Hf", 0.3928, 0.1385, 0.3652], ["Hf", 0.136, 0.6357, 0.9497], ["Ba", 0.3491, 0.7916, 0.8858], ["O", 0.3309, 0.0568, 0.2526], ["Ba", 0.9654, 0.8826, 0.0895], ["Ba", 0.2853, 0.8965, 0.37], ["O", 0.673, 0.3983, 0.0009], ["O", 0.3146, 0.2613, 0.3904], ["O", 0.1397, 0.8856, 0.2273], ["O", 0.9322, 0.718, 0.5292], ["O", 0.3155, 0.7264, 0.2202], ["O", 0.3446, 0.0391, 0.4717], ["Ba", 0.5138, 0.5008, 0.9053], ["Ba", 0.3189, 0.2918, 0.6017], ["O", 0.7007, 0.6682, 0.3674], ["O", 0.3965, 0.1479, 0.7013], ["Ba", 0.0835, 0.7573, 0.6443], ["Ba", 0.6114, 0.2614, 0.1125], ["Ba", 0.504, 0.3753, 0.3662], ["Ba", 0.4498, 0.9996, 0.098], ["O", 0.1327, 0.7107, 0.8256], ["Ba", 0.1634, 0.0635, 0.1063], ["O", 0.6184, 0.949, 0.1672], ["O", 0.2644, 0.1891, 0.0107], ["O", 0.5615, 0.3577, 0.7844], ["Ba", 0.1304, 0.3246, 0.3167], ["O", 0.4958, 0.8802, 0.9478], ["O", 0.3676, 0.8881, 0.722], ["Ba", 0.5743, 0.4854, 0.6461], ["O", 0.6968, 0.9423, 0.432], ["O", 0.2739, 0.5887, 0.9534], ["Ba", 0.7048, 0.2699, 0.8503], ["O", 0.6882, 0.6032, 0.9573], ["Ba", 0.3297, 0.2748, 0.1598], ["O", 0.5252, 0.133, 0.4431], ["Ba", 0.4039, 0.2434, 0.8734], ["O", 0.1767, 0.8644, 0.5276], ["O", 0.8186, 0.5572, 0.1315], ["Ba", 0.5693, 0.2027, 0.6182], ["O", 0.0498, 0.5197, 0.955], ["O", 0.0837, 0.6476, 0.3366], ["Ba", 0.9328, 0.2341, 0.071], ["O", 0.8044, 0.8176, 0.0248]]}, "structure_after_r2scan": {"lattice_angstrom": [[13.131, 0.824, 0.291], [0.824, 13.154, -0.339], [0.291, -0.339, 13.145]], "sites_fractional": [["Ba", 0.7385, 0.0011, 0.0386], ["Ba", 0.7235, 0.773, 0.5403], ["Ba", 0.754, 0.78, 0.238], ["O", 0.6144, 0.1356, 0.9353], ["Ba", 0.5509, 0.9895, 0.8], ["Ba", 0.3517, 0.7529, 0.6023], ["O", 0.6625, 0.9506, 0.6412], ["O", 0.4162, 0.54, 0.3289], ["Ba", 0.6839, 0.0564, 0.3232], ["Ba", 0.2608, 0.0374, 0.6829], ["Ba", 0.8648, 0.6172, 0.9277], ["Ba", 0.233, 0.5907, 0.3772], ["O", 0.6464, 0.4328, 0.2089], ["O", 0.477, 0.1826, 0.2353], ["Ba", 0.202, 0.3745, 0.9466], ["Ba", 0.9632, 0.8422, 0.3785], ["O", 0.6744, 0.3751, 0.4872], ["Ba", 0.5005, 0.9764, 0.5402], ["O", 0.5549, 0.6071, 0.1018], ["O", 0.1718, 0.622, 0.5774], ["O", 0.4403, 0.6254, 0.744], ["Hf", 0.6911, 0.5054, 0.0846], ["Ba", 0.765, 0.4804, 0.3461], ["Hf", 0.2036, 0.8132, 0.1683], ["O", 0.7696, 0.1452, 0.1663], ["Ba", 0.9451, 0.0657, 0.2512], ["Ba", 0.2924, 0.5224, 0.7064], ["O", 0.9779, 0.0592, 0.0278], ["O", 0.266, 0.3501, 0.7755], ["Ba", 0.6242, 0.7605, 0.0112], ["O", 0.9518, 0.4182, 0.4259], ["Ba", 0.9897, 0.5855, 0.5119], ["Ba", 0.8491, 0.2749, 0.5095], ["O", 0.423, 0.38, 0.0322], ["Ba", 0.0195, 0.5616, 0.1842], ["O", 0.8488, 0.102, 0.4233], ["O", 0.4297, 0.8223, 0.4564], ["Ba", 0.3783, 0.5507, 0.1387], ["O", 0.7796, 0.1883, 0.6621], ["O", 0.0477, 0.2243, 0.1936], ["O", 0.1225, 0.712, 0.0975], ["O", 0.1866, 0.4594, 0.223], ["Ba", 0.5095, 0.6934, 0.3155], ["Ba", 0.8264, 0.005, 0.586], ["O", 0.269, 0.8821, 0.062], ["O", 0.8874, 0.8909, 0.1982], ["O", 0.4326, 0.4108, 0.5745], ["Hf", 0.3877, 0.146, 0.3613], ["Hf", 0.1501, 0.645, 0.9576], ["Ba", 0.3575, 0.7968, 0.8775], ["O", 0.318, 0.0562, 0.2662], ["Ba", 0.9775, 0.8699, 0.024], ["Ba", 0.2582, 0.9276, 0.4001], ["O", 0.7387, 0.3663, 0.0133], ["O", 0.3115, 0.2829, 0.3822], ["O", 0.1164, 0.9173, 0.251], ["O", 0.9171, 0.7762, 0.5645], ["O", 0.2972, 0.7414, 0.2567], ["O", 0.3205, 0.0849, 0.4909], ["Ba", 0.5085, 0.5124, 0.8975], ["Ba", 0.3248, 0.2689, 0.5962], ["O", 0.6869, 0.6543, 0.3929], ["O", 0.4405, 0.1346, 0.6961], ["Ba", 0.0739, 0.7853, 0.6692], ["Ba", 0.6059, 0.2647, 0.1146], ["Ba", 0.5037, 0.3756, 0.3809], ["Ba", 0.4456, 0.0001, 0.1108], ["O", 0.115, 0.746, 0.8599], ["Ba", 0.1653, 0.0791, 0.0888], ["O", 0.6213, 0.9145, 0.1617], ["O", 0.2797, 0.1933, 0.0025], ["O", 0.5737, 0.3599, 0.7747], ["Ba", 0.109, 0.324, 0.3348], ["O", 0.4953, 0.8831, 0.9438], ["O", 0.3867, 0.9, 0.7211], ["Ba", 0.5774, 0.4942, 0.6324], ["O", 0.7566, 0.8862, 0.4075], ["O", 0.2887, 0.5787, 0.9369], ["Ba", 0.7246, 0.2586, 0.843], ["O", 0.6924, 0.567, 0.9371], ["Ba", 0.3202, 0.2927, 0.1632], ["O", 0.5203, 0.1392, 0.4399], ["Ba", 0.4335, 0.24, 0.8741], ["O", 0.188, 0.8966, 0.5878], ["O", 0.8109, 0.5694, 0.1305], ["Ba", 0.5939, 0.2238, 0.6073], ["O", 0.0588, 0.5402, 0.9629], ["O", 0.028, 0.6583, 0.3476], ["Ba", 0.8993, 0.2409, 0.0744], ["O", 0.8131, 0.8002, 0.9739]]}, "run_times": ["r²SCAN and HSE06 on the channel's crystal in our DFT code (8 atoms): 322 s on 16 vCPUs (Intel Xeon).", "melt, quench and vibrations of the glass with PET-MAD, 6 runs (90 atoms): 1,474 to 1,768 s each on 4 vCPUs (AMD EPYC).", "r²SCAN relaxation of the glass in our DFT code, 6 runs (90 atoms): 145 to 684 s each on 16 vCPUs (AMD EPYC).", "levels of the glass in our DFT code, once with HSE06 and twice with dielectric-dependent PBE0, 6 runs (90 atoms): 370 to 619 s each on 16 vCPUs (AMD EPYC, Intel Xeon).", "melt and quench of the insulator on the channel with PET-MAD, 10 runs (224 atoms): 438 to 1,034 s each on 16 vCPUs (AMD EPYC, Intel Xeon).", "r²SCAN relaxation of the stack in our DFT code, 10 runs (224 atoms): 404 to 676 s each on 16 vCPUs (AMD EPYC, Intel Xeon)."]}